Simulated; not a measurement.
{"formula": "SnTe", "space_group": "Pnma", "property": "point defect", "of": {"defect": "Te on Sn's site"}, "method": {"name": "DD-RSH-CAM supercell at one k-point, with the atoms held where r²SCAN+rVV10 left them after a search in PBEsol, and corrected for its size", "program": "VASP 6.6.1, with our DFT code for the band gap and the permittivities, and pydefect 0.10.1 for the correction", "known_error": "This sort of defect wasn't checked systematically, but donors' levels deeper than 0.1 eV were 0.4 eV from measured ones on average, and anion vacancies' 0.2 eV."}, "notes": ["Charges from +2 to −2 were calculated, in a supercell of 48 atoms whose images lie 9.5 Å apart. There, at one mean-value k-point, away from Γ, VASP relaxed 22 defect structures with PBEsol, and then, with r²SCAN+rVV10, the best at each charge that the defect held. A relaxation stops, often at its first step in the second functional, once it is predicted to gain under 4 meV more in the first or 8 meV in the second, and that gain is counted. One that runs out of steps may have up to 50 meV left. The size correction (after Kumagai and Oba) uses a static permittivity of 26 to 54 by axis.", "Only the nearest neighbours are listed, so longer bonds may be left out."], "caution": "Some of these results are doubtful; see the notes after them.", "values": {"host_band_gap_eV": 0.35, "stable_charges": null, "transition_levels": [{"charges": "+1/0", "above_valence_band_eV": null, "below_conduction_band_eV": null}]}, "structure": {"cell": {"a": 12.256, "b": 4.429, "c": 4.748}, "sites": [["Sn", "4c", 0.12, 0.25, 0.0922], ["Te", "4c", 0.358, 0.25, 0.0112]], "relaxed_in": "r²SCAN+rVV10", "starting_structure": "a calculated one from the Open Quantum Materials Database"}, "ground_state": {"method": "r²SCAN+rVV10", "program": "our DFT code", "energy_above_hull_meV_per_atom": 13, "magnetic_order": "none"}, "notes_on_the_results": {"notes": ["VASP then ran DD-RSH-CAM on five of the defect's structures and on the perfect cell, with the atoms held. Those are the states that were stable in r²SCAN or might become so, and the hybrid hasn't tested any other charge. The valence-band top is the perfect cell's highest level, moved by r²SCAN's step from its k-point to the true top, and the gap of 0.4 eV is DD-RSH-CAM's by our DFT code. These values leave out spin–orbit coupling, which narrows the ground state's gap by 0.08 eV. DD-RSH-CAM's share of exact exchange falls from 100% at short range to 5% at long range, which is the inverse of the crystal's electronic permittivity, and is half way between at 0.4 Å.", "A carrier is widely spread in the hybrid. In so small a cell its exchange with itself and the size correction then make its level too deep, so that isn't settled.", "As the Fermi level rises through the gap, the defect's charge seems to go from +1 to 0. (+1/0) isn't settled, and came out 0.02 eV above the valence-band top and 0.33 eV below the conduction-band bottom. No negative state was found to be stable in the gap (though the crossing (0/−1) lies only 0.04 eV inside the conduction band).", "Counting from the valence-band top, the study from r²SCAN+rVV10's energies, in HSE06's gap of 0.5 eV, has (0/−2) at 0.41 eV. That puts (0/−2) 0.06 eV below HSE06's conduction-band bottom.", "At a charge of +1, with one unpaired electron and 53% of the atoms' spin on two Te, it has 5 Te at 2.78 to 3.68 Å, where Sn had 5 Te at 2.94 to 3.55 Å, and lies 0.5 Å off the site. At a charge of 0, it has 4 Te at 2.78 to 3.70 Å, where Sn had 5 Te at 2.94 to 3.55 Å (of which 1 Te is now 3.44 Å away), and lies 0.5 Å off the site.", "At a charge of +1 a carrier has a wide orbital, which in so small a cell gains up to 0.09 eV too much by exchange with itself, so it may be bound that much less.", "Not every starting structure settled in the search for a distortion that traps an electron at a charge of +2, so a lower state at a charge of +1 may have been missed.", "The remaining notes are on the crystal's structure and ground state.", "The crystal lies 13 meV per atom above another structure of this formula, a measured one (COD 4031692) in space group Fm-3m.", "In r²SCAN+rVV10, a gap as narrow as this crystal's is often half the real one, or less."]}, "run_times": {"this_property": ["Our DFT code, r²SCAN DFPT permittivity and Born charges with their ground state (8 atoms, 168 k-points, further k-points of its own for the field's response): 66 s on 16 vCPUs (AMD EPYC).", "Our DFT code, RPA@r²SCAN dielectric matrix at one q-point with its ground state (8 atoms, 4 k-points, 1,075 empty bands, 150 eV screening cutoff): 25 s on 16 vCPUs (AMD EPYC).", "Our DFT code, DD-RSH-CAM single point (8 atoms, 72 k-points): 2.4 min on 16 vCPUs (AMD EPYC).", "Our DFT code, DD-RSH-CAM's screened stand-in single point with band energies, 3 runs (8 atoms, 72 k-points): from 3.5 min (bands at 8 k-points) to 4.2 min (bands at 10 k-points) on 16 vCPUs (AMD EPYC), summing to 11 min.", "Our DFT code, r²SCAN single point, 2 runs (8 atoms): 8 s (40 k-points) and 15 s (168 k-points) on 4 vCPUs (AMD EPYC).", "Our DFT code, r²SCAN single point with band energies (8 atoms, 100 k-points, bands at 121 k-points): 8 s on 16 vCPUs (AMD EPYC).", "Our DFT code, r²SCAN single point with band energies, 4 runs (8 atoms): from 10 s (72 k-points, bands at 4 k-points) to 14 s (100 k-points, bands at 10 k-points) on 4 vCPUs, summing to 48 s.", "Our DFT code, HSE06 single point with band energies (8 atoms, 72 k-points, bands at 8 k-points): 3.0 min on 16 vCPUs (AMD EPYC).", "Our DFT code, r²SCAN DFPT Γ-point phonons, permittivity and Born charges with their ground state (8 atoms, 168 k-points, further k-points of its own for the field's response): 1.7 min on 16 vCPUs (AMD EPYC).", "pydefect, finite-size charge corrections, 26 runs: 2 to 4 s each on 4 vCPUs, summing to 70 s.", "Its runs, timed or not, include those on the perfect crystal, and the semilocal search for the defect's structures."]}}